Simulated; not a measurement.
{"series": "Permittivity and gap: rock-salt CaO with n times 1 Zn for Ca, with its cations in a quasi-random order, stress-free", "what_changes": "the share", "about": "These values are gathered from the members' own records, and the series may have further members that aren't given here. A pair of members is compared in the methods that have both. The methods disagree on it if two put it in opposite orders, each by more than any stated margin, and it's otherwise too close to tell if one is within that margin. Signs are counted likewise. A percentage is null where the mean size is within the margin. Agreement between methods doesn't show that they're right.", "quantities": [{"quantity": "1000 over the mean static permittivity", "methods_and_checks": [{"for": ["n = 0"], "about": "DFT in VASP at 0 K, in small ordered cells, from structures that the learned potential PET-MAD proposed. Each functional has its own relaxations. Of the checks against measurements that bear on such cells, r²SCAN+rVV10 passed 2 and missed none, as the members' records say."}, {"for": ["n = 1 in 16 formula units, Ca₁₅ZnO₁₆", "n = 2 in 16 formula units, Ca₁₄Zn₂O₁₆", "n = 4 in 16 formula units, Ca₁₂Zn₄O₁₆", "n = 8 in 16 formula units, Ca₈Zn₈O₁₆"], "about": "DFT in VASP at 0 K, in small ordered cells, from structures that the learned potential PET-MAD proposed. Each functional has its own relaxations. Of the checks against measurements that bear on such cells, r²SCAN+rVV10 passed 2 and missed 1, as the members' records say. It missed the check of changes with doping and alloying. A doped cell is one arrangement in one shape of cell, either of which can decide the sign of a change."}], "members": [{"member": "n = 0", "r²SCAN+rVV10": 70.5, "PBEsol": 63.6, "LDA": 67.1}, {"member": "n = 1 in 16 formula units, Ca₁₅ZnO₁₆", "note": "Its own record lists a doubt.", "r²SCAN+rVV10": 33.4, "PBEsol": 11.9, "LDA": 26.6}, {"member": "n = 2 in 16 formula units, Ca₁₄Zn₂O₁₆", "note": "By formal charges, its ions' shifts give a polarisation in µC/cm² of 0.3 in r²SCAN+rVV10, 3.3 in PBEsol and 0 in the LDA. Its own record lists a doubt.", "r²SCAN+rVV10": 23.2, "PBEsol": 24.7, "LDA": 20.8}, {"member": "n = 4 in 16 formula units, Ca₁₂Zn₄O₁₆", "note": "By formal charges, its ions' shifts give a polarisation in µC/cm² of 6.7 in r²SCAN+rVV10, 10.3 in PBEsol and 7.1 in the LDA. Its own record lists a doubt.", "r²SCAN+rVV10": 34.2, "PBEsol": 38.4, "LDA": 32.0}, {"member": "n = 8 in 16 formula units, Ca₈Zn₈O₁₆", "note": "As the cell repeats, its added Zn atoms form an endless network of sites under 4 Å apart. By formal charges, its ions' shifts give a polarisation in µC/cm² of 4.3 in r²SCAN+rVV10, 5.4 in PBEsol and 3.9 in the LDA.", "r²SCAN+rVV10": 43.7, "PBEsol": 50.2, "LDA": 47.1}], "agreement": {"margin": 0.6, "all methods": {"on_each_member's_sign": {"agree": 5, "disagree": 0}, "on_each_pair's_order": {"agree": 9, "disagree": 1}}, "PBEsol against r²SCAN+rVV10": {"on_each_member's_sign": {"agree": 5, "disagree": 0}, "on_each_pair's_order": {"agree": 9, "disagree": 1}, "mean_difference": -3.24, "mean_absolute_difference_as_percent_of_the_mean_size": 19.8, "mean_absolute_difference_in_changes_between_members_as_percent_of_their_mean_size": 64.0}, "LDA against r²SCAN+rVV10": {"on_each_member's_sign": {"agree": 5, "disagree": 0}, "on_each_pair's_order": {"agree": 10, "disagree": 0}, "mean_difference": -2.28, "mean_absolute_difference_as_percent_of_the_mean_size": 8.9, "mean_absolute_difference_in_changes_between_members_as_percent_of_their_mean_size": 20.6}}}, {"quantity": "the permittivity between fields of ±1 MV/cm along the most polarisable axis", "methods_and_checks": [{"for": ["n = 0"], "about": "DFT in VASP at 0 K, in small ordered cells, from structures that the learned potential PET-MAD proposed. Each functional has its own relaxations. For such cells it has no check against measurements."}, {"for": ["n = 1 in 16 formula units, Ca₁₅ZnO₁₆", "n = 2 in 16 formula units, Ca₁₄Zn₂O₁₆", "n = 4 in 16 formula units, Ca₁₂Zn₄O₁₆", "n = 8 in 16 formula units, Ca₈Zn₈O₁₆"], "about": "DFT in VASP at 0 K, in small ordered cells, from structures that the learned potential PET-MAD proposed. Each functional has its own relaxations. For such cells it has no check against measurements. A doped cell is one arrangement in one shape of cell, either of which can decide the sign of a change."}], "members": [{"member": "n = 0", "r²SCAN+rVV10": 14.2, "PBEsol": 15.7, "LDA": 14.9}, {"member": "n = 1 in 16 formula units, Ca₁₅ZnO₁₆", "note": "Its own record lists a doubt.", "PBEsol": 36.6, "LDA": 30.3}, {"member": "n = 2 in 16 formula units, Ca₁₄Zn₂O₁₆", "note": "Its own record lists a doubt.", "PBEsol": 40.2, "LDA": 33.5}, {"member": "n = 4 in 16 formula units, Ca₁₂Zn₄O₁₆", "note": "Its own record lists a doubt.", "PBEsol": 34.4, "LDA": 34.3}, {"member": "n = 8 in 16 formula units, Ca₈Zn₈O₁₆", "note": "As the cell repeats, its added Zn atoms form an endless network of sites under 4 Å apart.", "r²SCAN+rVV10": 21.7, "PBEsol": 21.9, "LDA": 21.6}]}, {"quantity": "the gap, in eV", "methods_and_checks": [{"for": ["n = 0"], "about": "DFT in VASP at 0 K, in small ordered cells, from structures that the learned potential PET-MAD proposed. Each functional has its own relaxations, but for the hybrids and any G₀W₀, which are on the r²SCAN+rVV10 structures. Of the checks against measurements that bear on such cells, HSE06 passed 1 and missed none, as the members' records say."}, {"for": ["n = 1 in 16 formula units, Ca₁₅ZnO₁₆", "n = 2 in 16 formula units, Ca₁₄Zn₂O₁₆", "n = 4 in 16 formula units, Ca₁₂Zn₄O₁₆", "n = 8 in 16 formula units, Ca₈Zn₈O₁₆"], "about": "DFT in VASP at 0 K, in small ordered cells, from structures that the learned potential PET-MAD proposed. Each functional has its own relaxations, but for the hybrids and any G₀W₀, which are on the r²SCAN+rVV10 structures. Of the checks against measurements that bear on such cells, HSE06 passed 1 and missed none, as the members' records say. A doped cell is one arrangement in one shape of cell, either of which can decide the sign of a change."}], "members": [{"member": "n = 0", "r²SCAN+rVV10": 4.16, "PBEsol": 3.54, "LDA": 3.44, "HSE06": 5.34, "dielectric-dependent hybrid": 6.17, "G₀W₀": 6.41}, {"member": "n = 1 in 16 formula units, Ca₁₅ZnO₁₆", "note": "Its own record lists a doubt.", "r²SCAN+rVV10": 4.32, "PBEsol": 3.7, "LDA": 3.6, "HSE06": 5.5, "dielectric-dependent hybrid": 6.27}, {"member": "n = 2 in 16 formula units, Ca₁₄Zn₂O₁₆", "note": "Its own record lists a doubt.", "r²SCAN+rVV10": 4.23, "PBEsol": 3.51, "LDA": 3.74, "HSE06": 5.27, "dielectric-dependent hybrid": 5.97}, {"member": "n = 4 in 16 formula units, Ca₁₂Zn₄O₁₆", "note": "Its own record lists a doubt.", "r²SCAN+rVV10": 3.63, "PBEsol": 2.98, "LDA": 3.2, "HSE06": 4.69, "dielectric-dependent hybrid": 5.29}, {"member": "n = 8 in 16 formula units, Ca₈Zn₈O₁₆", "note": "As the cell repeats, its added Zn atoms form an endless network of sites under 4 Å apart.", "r²SCAN+rVV10": 2.72, "PBEsol": 2.07, "LDA": 2.31, "HSE06": 3.84, "dielectric-dependent hybrid": 4.28}], "agreement": {"margin": 0.02, "all methods": {"on_each_member's_sign": {"agree": 5, "disagree": 0}, "on_each_pair's_order": {"agree": 8, "disagree": 2}}, "PBEsol against r²SCAN+rVV10": {"on_each_member's_sign": {"agree": 5, "disagree": 0}, "on_each_pair's_order": {"agree": 9, "disagree": 1}, "mean_difference": -0.652, "mean_absolute_difference_as_percent_of_the_mean_size": 17.1, "mean_absolute_difference_in_changes_between_members_as_percent_of_their_mean_size": 6.1}, "LDA against r²SCAN+rVV10": {"on_each_member's_sign": {"agree": 5, "disagree": 0}, "on_each_pair's_order": {"agree": 9, "disagree": 1}, "mean_difference": -0.554, "mean_absolute_difference_as_percent_of_the_mean_size": 14.5, "mean_absolute_difference_in_changes_between_members_as_percent_of_their_mean_size": 23.9}, "HSE06 against r²SCAN+rVV10": {"on_each_member's_sign": {"agree": 5, "disagree": 0}, "on_each_pair's_order": {"agree": 9, "disagree": 1}, "mean_difference": 1.12, "mean_absolute_difference_as_percent_of_the_mean_size": 29.3, "mean_absolute_difference_in_changes_between_members_as_percent_of_their_mean_size": 10.5}, "dielectric-dependent hybrid against r²SCAN+rVV10": {"on_each_member's_sign": {"agree": 5, "disagree": 0}, "on_each_pair's_order": {"agree": 9, "disagree": 1}, "mean_difference": 1.78, "mean_absolute_difference_as_percent_of_the_mean_size": 46.8, "mean_absolute_difference_in_changes_between_members_as_percent_of_their_mean_size": 31.3}}}]}